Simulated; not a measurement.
{"formula": "CePdGa5", "space_group": "P4/mmm", "property": "magnetic ground state among collinear orders", "method": {"name": "r²SCAN", "program": "dft", "known_error": "On compounds of Ce, Yb and the actinides in our tests, it told rightly whether a magnet has a net moment or is an antiferromagnet in 29 of 41, and gave moments to 30 of 43 that have no magnetic order. Its competing phases and elements may have used any of our builds. Put on one zero, their energies agreed within 0.13 meV per atom in nine of ten, but about one magnetic run in fifty ended in another state."}, "notes": ["The moments are spins alone, and a site's is that within a sphere whose radius is about 0.4 of its atom's shortest bond.", "r²SCAN leaves the 4f electron of trivalent Ce at the Fermi level, which can make an insulator a metal. A partly filled 4f shell has several states in r²SCAN, and a calculation can end in one that is up to 0.1 eV per atom above the lowest.", "The moment on Ce is the spin alone, without the orbital moment, which opposes the spin and is usually larger."], "caution": "Some of these results are doubtful; see the notes after them.", "structure": {"cell": {"a": 4.388, "c": 6.886}, "sites": [["Ce", "1a", 0, 0, 0], ["Pd", "1b", 0, 0, 0.5], ["Ga", "1c", 0.5, 0.5, 0], ["Ga", "4i", 0, 0.5, 0.3016]], "relaxed_in": "r²SCAN", "starting_structure": "a calculated one from the Alexandria database"}, "values": {"magnetic_order": "antiferromagnetic", "kind_of_order_is_decided_in_this_method": true, "net_moment_μB_per_formula_unit": 0.0, "site_moments_μB": {"Ce": [0.65, -0.65]}, "list_of_orders": [{"order": "the ground state's order (spins opposed in all of the Ce–Ce pairs at 4.38 Å and all at 6.86 Å)", "energy_meV_per_magnetic_atom": -31}, {"order": "spins opposed in all of the Ce–Ce pairs at 4.38 Å and none at 6.86 Å", "energy_meV_per_magnetic_atom": -28}, {"order": "spins opposed in half of the Ce–Ce pairs at 4.38 Å and all at 6.86 Å", "energy_meV_per_magnetic_atom": -19.7}, {"order": "spins opposed in none of the Ce–Ce pairs at 4.38 Å and all at 6.86 Å (0.5 μB on Ce)", "energy_meV_per_magnetic_atom": -15.0}, {"order": "no moments", "energy_meV_per_magnetic_atom": 0}]}, "ground_state": {"method": "r²SCAN", "program": "dft", "energy_above_hull_meV_per_atom": 55}, "notes_on_the_results": {"notes": ["By their coarse meshes of k-points, the list's energies can be several meV off.", "Spins are opposed in all of the Ce–Ce pairs at 4.39 Å and in none at 6.21 Å. The spins form alternating (111) layers, 2.8 Å apart. Only some starts reach its moments, and DFT often gives such a metal moments that the real one lacks, so this one's may not be real.", "This is the lowest state found from seven collinear starts. The list's distances and energies, per Ce, are from rougher runs with fewer k-points, on the structure relaxed from parallel spins. With the two compared states relaxed and with the full k-points, this state lies 16.8 meV per Ce below parallel spins. The list leaves out further states, from −13.6 up."]}}